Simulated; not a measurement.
{"title": "Ge₂H₆(g) + H* → GeH₃* + GeH₄(g), at a surface Si atom on H-covered Si₀.₇₅Ge₀.₂₅(001)-2×1, strained to the lattice of Si (−1.0%)", "sort": "exchange with a surface group", "process": "epitaxy on Si₀.₇₅Ge₀.₂₅ from the vapour, or its doping, pretreatment or contamination", "equation": "Ge₂H₆(g) + H* → GeH₃* + GeH₄(g)", "surface": "H-covered Si₀.₇₅Ge₀.₂₅(001)-2×1, strained to the lattice of Si (−1.0%): rows of dimers, eight to a cell. Each dangling bond bears H. The site is a surface Si atom. In the equation, * marks a group on the surface.", "molecules": ["digermane"], "series": [{"series": "exchange with a surface group, as the crystal changes (reaction: Ge₂H₆(g) + H* → GeH₃* + GeH₄(g); face: (001)-2×1; cover of the other sites: H; strain: that of growth on Si; at a surface Si atom)", "what_changes": "the crystal", "here": "Si₀.₇₅Ge₀.₂₅"}, {"series": "exchange with a surface group, as the reaction changes (crystal: Si₀.₇₅Ge₀.₂₅; face: (001)-2×1; cover of the other sites: H; strain: that of growth on Si; at a surface Si atom)", "what_changes": "the reaction", "here": "Ge₂H₆(g) + H* → GeH₃* + GeH₄(g)"}], "method": {"slab": "The slab has 7 atomic layers, and was built, before its strain, at the weighted mean of the r²SCAN+rVV10 lattice constants of Si and Ge. Its atoms are in one fixed random arrangement, apart from the site's, and other arrangements would give other values. Its lowest two layers are held, as is the underside's ending of H. The top's reconstruction and cover were chosen, and weren't tested against others. For this record DFT relaxed all but the 64 held atoms of the slab's 160 (Ge₂₇Si₈₅H₄₈), in a periodic cell of 15.37 by 15.37 Å at 90° (2.36 nm²) that is 27.5 Å high.", "dft": "Plane-wave PAW DFT in our DFT code, with a cutoff of 510 eV (around which the plane waves fade out), the single k-point (0.25, 0.25), Gaussian smearing of 0.02 eV and a dipole correction. Each gas is one molecule in a box, at the same cutoff. Structures were converged on r²SCAN+rVV10's own forces, to 0.03 eV/Å unless a doubt says otherwise, by our optimiser, in which a learned potential only chooses the next point. Each energy is then a single point with a search for lower electronic states, magnetic ones included. The values in HSE06-D3(BJ), rev-vdW-DF2, RPBE and ωB97M-V are such single points on r²SCAN+rVV10's structures, and not those methods' own minima or saddles. RPBE has no dispersion term, so can put a state that dispersion binds, as it does a large adsorbed molecule, far too high.", "search": "Paths were searched with the potential PET-MAD (PET-MAD-S 1.6, learned from r²SCAN without spin), with D3(BJ) added. From 2 choices of reacting atoms it relaxed 144 poses with the bonds half made, tried to climb from 20 of them to saddles, and drove the bonds from 26 other starts, and found 10 paths, repeats included. The choices were of these sorts: the two bonds swap partners; the molecule's Ge atom gives one of its own H atoms to the leaving group, and takes the surface's. 5 of the lowest paths were then tried in DFT. The record gives one that runs downhill from the gas if there is one, and otherwise the lowest, preferring those without side reactions. Each saddle has a negative curvature in DFT, and was followed down on both sides. A lower path, or another reaction altogether, may exist. Any barrier between the gas and the path's start wasn't searched for in DFT.", "clusters": "A value “on a cluster” is the slab's in ωB97M-V, plus the named method's less ωB97M-V's on H16Ge3Si3, which is cut from each structure around the reacting atoms, with H on its 8 cut bonds. A gas is its own cluster. Those runs are our DFT code's, all-electron and scalar-relativistic, with the functionals in x2c-TZVPPall with added diffuse functions, and with no counterpoise correction. CCSD(T) is on restricted Hartree–Fock orbitals, with a frozen core and frozen natural orbitals, in x2c-TZVPPall, and MP2 adds the step to x2c-QZVPPall with diffuse functions, without extrapolating. Whatever the cluster leaves out, such as most of a molecule's binding by dispersion, stays the hybrid's. As a test of the cut, the change from r²SCAN+rVV10 to ωB97M-V in the reaction energy differs by 0.04 eV between cluster and slab, or 24% of that value.", "zero_point_terms": "They are harmonic, from the vibrations of 14 atoms at and around the reacting bonds, with all the others held. Each is for r²SCAN+rVV10's own states, and needn't suit a method whose value is between others.", "warnings": "The optimiser's points go through the program's interface for dynamics, which can warn of a trajectory's energy whenever the search jumps to an unrelated structure. A real change of electronic state at a given structure shows against its single point, and is then listed as a doubt."}, "known_errors": ["This sort of step hasn't been checked against measurements. Where 17 of our saddles' energies from the gas were set against experiments, mostly for small molecules on silicon and metals, r²SCAN+rVV10 was off by 0.38 eV on average (70% of their mean size), and too low in 16. On the same structures the error was 0.30 eV (55%) in rev-vdW-DF2, 0.28 eV (51%) in RPBE.", "In 94 random steps of this kind, a second search with two to four times the tries found a path more than 0.1 eV lower, or one with no barrier, in 6, where barriers averaged 1.0 eV. Six slower ones hadn't ended, and neither search can find a mechanism that wasn't among its routes.", "On our structures, mostly of non-metals, VASP's single points repeated 133 of r²SCAN+rVV10's barriers to 0.008 eV on average (1% of their mean size), and 159 reaction energies to 0.012 eV (1%). A finer k-mesh moved such values by under 0.01 eV on average (under 1%), and by 0.17 eV at most.", "Energies are electronic ones, extrapolated to no smearing, with no zero-point, thermal or entropy terms and no spin–orbit coupling. They hold for this slab and coverage, and the slab's size wasn't varied for this case."], "doubts": ["Some of these results are doubtful; see the notes after them."], "reacting_bonds": {"site_and_mechanism": "the molecule's Ge atom gives one of its own H atoms to the leaving group, and takes the surface's", "bonds_to_form": ["Ge161–Si11", "Ge161–H159", "H166–Ge162"], "bonds_to_break": ["Ge161–Ge162", "Ge161–H166", "Si11–H159"]}, "outcome": "Two saddles were found on the path.", "values": [{"quantity": "barrier, for a part of the step", "definition": "The energy of saddle 1 less that of the adsorbed complex. It's the path's largest rise from a minimum to a later saddle. The path itself starts 0.09 eV above the latter, and no barrier between those two was calculated.", "eV": {"r²SCAN+rVV10": 1.63, "CCSD(T) on a cluster": 1.84, "HSE06-D3(BJ)": 1.75, "rev-vdW-DF2": 1.47, "RPBE": 1.18, "ωB97M-V": 1.83}, "agreement": "The slab's 4 methods with dispersion span 0.36 eV, or 22% of r²SCAN+rVV10's value.", "zero_point_term_to_add_eV": {"r²SCAN+rVV10": -0.09}}, {"quantity": "saddle's energy from the gas, for a part of the step", "definition": "The energy of saddle 1 less that of the reactants apart. It's negative where the saddle lies below the gas's level.", "eV": {"r²SCAN+rVV10": 1.27, "CCSD(T) on a cluster": 1.36, "HSE06-D3(BJ)": 1.19, "rev-vdW-DF2": 1.13, "RPBE": 1.56, "ωB97M-V": 1.33}, "agreement": "The slab's 4 methods with dispersion agree on the sign, and span 0.20 eV, or 16% of r²SCAN+rVV10's value. RPBE, without dispersion, has the same sign as r²SCAN+rVV10.", "zero_point_term_to_add_eV": {"r²SCAN+rVV10": -0.06}}, {"quantity": "reverse barrier, for a part of the step", "definition": "The energy of saddle 1 less that of the path's end. It's the largest such rise on the way back from the path's end.", "eV": {"r²SCAN+rVV10": 1.58, "CCSD(T) on a cluster": 1.75, "HSE06-D3(BJ)": 1.69, "rev-vdW-DF2": 1.44, "RPBE": 1.41, "ωB97M-V": 1.7}, "agreement": "The slab's 4 methods with dispersion span 0.26 eV, or 16% of r²SCAN+rVV10's value.", "zero_point_term_to_add_eV": {"r²SCAN+rVV10": -0.07}}, {"quantity": "largest rise", "definition": "Each method's own largest rise from one state to a later one, between the reactants and the products, among the states that it calculated. In r²SCAN+rVV10 it's from the adsorbed complex to saddle 1.", "eV": {"r²SCAN+rVV10": 1.63, "CCSD(T) on a cluster": 1.84, "HSE06-D3(BJ)": 1.75, "rev-vdW-DF2": 1.47, "RPBE": 1.56, "ωB97M-V": 1.83}, "agreement": "The slab's 4 methods with dispersion span 0.36 eV, or 22% of r²SCAN+rVV10's value.", "zero_point_term_to_add_eV": {"r²SCAN+rVV10": -0.09}}, {"quantity": "adsorption energy", "definition": "The energy of the adsorbed complex less that of the reactants apart. It's negative where the gas binds, before it reacts. Only places near the reacting sites were searched.", "eV": {"r²SCAN+rVV10": -0.36, "CCSD(T) on a cluster": -0.48, "HSE06-D3(BJ)": -0.56, "rev-vdW-DF2": -0.34, "RPBE": 0.39, "ωB97M-V": -0.5}, "agreement": "The slab's 4 methods with dispersion agree on the sign, and span 0.22 eV, or 61% of r²SCAN+rVV10's value. RPBE, without dispersion, has the opposite sign to r²SCAN+rVV10.", "zero_point_term_to_add_eV": {"r²SCAN+rVV10": 0.03}}, {"quantity": "reaction energy", "definition": "The energy of the products apart less that of the reactants apart. It's negative where the step releases energy. The surface after was relaxed from this path's end, and may not be in its lowest form.", "eV": {"r²SCAN+rVV10": -0.15, "CCSD(T) on a cluster": -0.18, "HSE06-D3(BJ)": -0.27, "rev-vdW-DF2": -0.16, "RPBE": 0.03, "ωB97M-V": -0.16}, "agreement": "The slab's 4 methods with dispersion agree on the sign, and span 0.12 eV, or 80% of r²SCAN+rVV10's value.", "zero_point_term_to_add_eV": {"r²SCAN+rVV10": -0.02}}, {"quantity": "reaction energy before anything leaves", "definition": "The energy of the path's end less that of the reactants apart.", "eV": {"r²SCAN+rVV10": -0.3, "CCSD(T) on a cluster": -0.39, "HSE06-D3(BJ)": -0.5, "rev-vdW-DF2": -0.31, "RPBE": 0.15, "ωB97M-V": -0.37}, "agreement": "The slab's 4 methods with dispersion agree on the sign, and span 0.20 eV, or 67% of r²SCAN+rVV10's value. RPBE, without dispersion, has the opposite sign to r²SCAN+rVV10.", "zero_point_term_to_add_eV": {"r²SCAN+rVV10": 0.0}}, {"quantity": "desorption energy of what leaves", "definition": "The energy of the products apart less that of the path's end. It includes the surface's relaxation afterwards, and no barrier to it was searched for.", "eV": {"r²SCAN+rVV10": 0.15, "CCSD(T) on a cluster": 0.21, "HSE06-D3(BJ)": 0.23, "rev-vdW-DF2": 0.15, "RPBE": -0.12, "ωB97M-V": 0.21}, "agreement": "The slab's 4 methods with dispersion agree on the sign, and span 0.08 eV, or 53% of r²SCAN+rVV10's value. RPBE, without dispersion, has the opposite sign to r²SCAN+rVV10.", "zero_point_term_to_add_eV": {"r²SCAN+rVV10": -0.02}}], "notes": ["Where two minima follow each other on the path, the saddle between them wasn't located. They can differ in conformation or in bonding.", "No rate is given, since the barrier or the vibrations that were calculated don't support one."], "states": {"about": "All of these are r²SCAN+rVV10's, unless a key names another method. An atom's number is its place in the cell, and a bonded neighbour is any atom within about 1.3 times the sum of the covalent radii, which at a saddle can be a mere contact. Energies count from the surface before the step, with any arriving gas far away. An imaginary wavenumber is from DFT's curvature along a direction that the optimiser's model gave, so its size is a lower limit. Stiff vibrations are the harmonic ones above 1300 cm⁻¹, of the atoms around the reacting bonds alone. Bader's charges are left out where their basins were doubtful, and on a slab with covalent bonds between like atoms, where their signs can mislead. Löwdin's are on another scale, and are too positive by the electrons that their orbitals miss, as their mean shows. A slab's gap and edges are those of the whole thin slab at its k-points, surface states and underside included, so they aren't the material's own. Those points omit Γ, so they can overstate even the slab's gap, and serve only to compare states. Where a molecule has no bound empty level, its LUMO is a state of its box. The dipole is the whole cell's, and is positive where its positive end is on top.", "in_order": [{"state": "the surface before the step", "is": "a minimum", "lengths_Å": {"Si11–H159": 1.49}, "stiff_vibrations_per_cm": [2156, 2162], "bonded_neighbours_Å": {"Si11": "H159 1.49, Si27 2.34, Si12 2.40, Ge23 2.38", "H159": "Si11 1.49"}, "loewdin_charges_e": {"Si11": 0.17, "H159": -0.04, "mean of all atoms": 0.04}, "gap_eV": {"r²SCAN+rVV10": 1.97, "HSE06-D3(BJ)": 2.42}, "band_edges_from_the_vacuum_eV": {"r²SCAN+rVV10": {"highest_filled": -5.23, "lowest_empty": -3.26}, "HSE06-D3(BJ)": {"highest_filled": -5.46, "lowest_empty": -3.04}}, "dipole_e_Å": 0.23}, {"state": "the arriving gas", "is": "a molecule of Ge₂H₆", "lengths_Å": {"H166–Ge162": 3.26, "Ge161–Ge162": 2.4, "Ge161–H166": 1.52}, "stiff_vibrations_per_cm": [2136, 2141, 2145, 2146, 2155, 2156], "bonded_neighbours_Å": {"Ge161": "H168 1.52, H167 1.52, H166 1.52, Ge162 2.40", "Ge162": "H164 1.52, H165 1.52, H163 1.52, Ge161 2.40", "H166": "Ge161 1.52"}, "loewdin_charges_e": {"Ge161": 0.28, "Ge162": 0.28, "H166": -0.04, "mean of all atoms": 0.04}, "homo_lumo_gap_eV": {"r²SCAN+rVV10": 6.99, "HSE06-D3(BJ)": 7.16}}, {"state": "the adsorbed complex", "is": "a minimum off the path, the lowest that was found with the gas whole, which may lie at another site", "energy_eV": -0.36, "lengths_Å": {"H166–Ge162": 3.28, "Ge161–Ge162": 2.41, "Ge161–H166": 1.53, "Ge162–H154": 2.88, "Ge161–H154": 2.88}, "stiff_vibrations_per_cm": [2106, 2116, 2127, 2133, 2135, 2140, 2157, 2170], "bonded_neighbours_Å": {"H154": "Si10 1.49", "Ge161": "H167 1.53, H166 1.53, H168 1.53, Ge162 2.41", "Ge162": "H164 1.53, H163 1.53, H165 1.53, Ge161 2.41", "H166": "Ge161 1.53"}, "loewdin_charges_e": {"H154": -0.07, "Ge161": 0.25, "Ge162": 0.25, "H166": -0.03, "mean of all atoms": 0.04}, "gap_eV": {"r²SCAN+rVV10": 1.97, "HSE06-D3(BJ)": 2.42}, "dipole_e_Å": 0.23}, {"state": "the path's start", "is": "a minimum", "energy_eV": -0.26, "lengths_Å": {"Ge161–Si11": 4.76, "Ge161–H159": 3.93, "H166–Ge162": 3.28, "Ge161–Ge162": 2.4, "Ge161–H166": 1.52, "Si11–H159": 1.49}}, {"state": "saddle 1", "is": "a saddle", "energy_eV": 1.27, "lengths_Å": {"Ge161–Si11": 4.56, "Ge161–H159": 3.62, "H166–Ge162": 2.06, "Ge161–Ge162": 2.67, "Ge161–H166": 1.59, "Si11–H159": 1.49}, "angles_deg": {"Ge162–Ge161–Si11": 123, "H166–Ge161–Si11": 77, "H159–Si11–Ge161": 43, "Ge162–Ge161–H159": 137, "H166–Ge161–H159": 93, "Si11–H159–Ge161": 120, "Ge161–Ge162–H166": 36, "Ge161–H166–Ge162": 93}, "imaginary_wavenumber_per_cm": 189, "stiff_vibrations_per_cm": [1910, 1969, 1985, 2111, 2132, 2144, 2157, 2165], "bonded_neighbours_Å": {"Si11": "H159 1.49, Si27 2.34, Si12 2.40, Ge23 2.38", "H159": "Si11 1.49", "Ge161": "H167 1.57, H168 1.57, H166 1.59, Ge162 2.67", "Ge162": "H165 1.53, H163 1.53, H164 1.53, Ge161 2.67", "H166": "Ge161 1.59"}, "loewdin_charges_e": {"Si11": 0.17, "H159": -0.04, "Ge161": 0.05, "Ge162": 0.47, "H166": -0.03, "mean of all atoms": 0.04}, "gap_eV": {"r²SCAN+rVV10": 1.96, "HSE06-D3(BJ)": 2.41}, "dipole_e_Å": 0.24}, {"state": "intermediate 1", "is": "a minimum", "energy_eV": 1.22, "lengths_Å": {"Ge161–Si11": 4.22, "Ge161–H159": 3.4, "H166–Ge162": 1.64, "Ge161–Ge162": 2.99, "Ge161–H166": 1.73, "Si11–H159": 1.49}}, {"state": "intermediate 2", "is": "a minimum", "energy_eV": 1.08, "lengths_Å": {"Ge161–Si11": 2.58, "Ge161–H159": 1.82, "H166–Ge162": 1.52, "Ge161–Ge162": 5.01, "Ge161–H166": 3.61, "Si11–H159": 1.61}}, {"state": "saddle 2", "is": "a saddle", "energy_eV": 1.14, "lengths_Å": {"Ge161–Si11": 2.42, "Ge161–H159": 1.72, "H166–Ge162": 1.52, "Ge161–Ge162": 5.42, "Ge161–H166": 4.03, "Si11–H159": 1.78}, "angles_deg": {"Ge162–Ge161–Si11": 112, "H166–Ge161–Si11": 117, "H159–Si11–Ge161": 45, "Ge162–Ge161–H159": 154, "H166–Ge161–H159": 154, "Si11–H159–Ge161": 87, "Ge161–Ge162–H166": 21, "Ge161–H166–Ge162": 152}, "imaginary_wavenumber_per_cm": 224, "stiff_vibrations_per_cm": [1499, 2024, 2057, 2153, 2161, 2162, 2167, 2171], "bonded_neighbours_Å": {"Si11": "H159 1.78, Si27 2.37, Si12 2.40, Ge23 2.41, Ge161 2.42", "H159": "Ge161 1.72, Si11 1.78", "Ge161": "H168 1.54, H167 1.55, H159 1.72, Si11 2.42", "Ge162": "H165 1.52, H163 1.52, H166 1.52, H164 1.52", "H166": "Ge162 1.52"}, "loewdin_charges_e": {"Si11": 0.2, "H159": 0.02, "Ge161": 0.05, "Ge162": 0.38, "H166": -0.04, "mean of all atoms": 0.04}, "gap_eV": {"r²SCAN+rVV10": 1.95, "HSE06-D3(BJ)": 2.39}, "dipole_e_Å": 0.2}, {"state": "the path's end", "is": "a minimum", "energy_eV": -0.3, "lengths_Å": {"Ge161–Si11": 2.37, "Ge161–H159": 1.53, "H166–Ge162": 1.52, "Ge161–Ge162": 6.11, "Ge161–H166": 4.75, "Si11–H159": 3.25}, "stiff_vibrations_per_cm": [2116, 2129, 2133, 2152, 2153, 2163, 2169, 2171], "bonded_neighbours_Å": {"Si11": "Si27 2.34, Si12 2.40, Ge161 2.37, Ge23 2.39", "H159": "Ge161 1.53", "Ge161": "H159 1.53, H168 1.53, H167 1.53, Si11 2.37", "Ge162": "H165 1.52, H166 1.52, H163 1.52, H164 1.52", "H166": "Ge162 1.52"}, "loewdin_charges_e": {"Si11": 0.06, "H159": -0.03, "Ge161": 0.25, "Ge162": 0.38, "H166": -0.04, "mean of all atoms": 0.04}, "gap_eV": {"r²SCAN+rVV10": 1.96, "HSE06-D3(BJ)": 2.41}, "dipole_e_Å": 0.24}, {"state": "the surface after the step", "is": "a minimum", "lengths_Å": {"Ge161–Si11": 2.37, "Ge161–H159": 1.53, "Si11–H159": 3.25}, "stiff_vibrations_per_cm": [2118, 2132, 2134, 2153], "bonded_neighbours_Å": {"Si11": "Si27 2.34, Si12 2.40, Ge161 2.37, Ge23 2.39", "H159": "Ge161 1.53", "Ge161": "H159 1.53, H168 1.53, H167 1.53, Si11 2.37"}, "loewdin_charges_e": {"Si11": 0.06, "H159": -0.03, "Ge161": 0.25, "mean of all atoms": 0.04}, "gap_eV": {"r²SCAN+rVV10": 1.96, "HSE06-D3(BJ)": 2.41}, "band_edges_from_the_vacuum_eV": {"r²SCAN+rVV10": {"highest_filled": -5.23, "lowest_empty": -3.27}, "HSE06-D3(BJ)": {"highest_filled": -5.46, "lowest_empty": -3.05}}, "dipole_e_Å": 0.22}, {"state": "the leaving gas", "is": "a molecule of GeH₄", "lengths_Å": {"H166–Ge162": 1.52}, "stiff_vibrations_per_cm": [2166, 2175, 2175, 2175], "bonded_neighbours_Å": {"Ge162": "H166 1.52, H163 1.52, H165 1.52, H164 1.52", "H166": "Ge162 1.52"}, "loewdin_charges_e": {"Ge162": 0.39, "H166": -0.04, "mean of all atoms": 0.04}, "homo_lumo_gap_eV": {"r²SCAN+rVV10": 8.5, "HSE06-D3(BJ)": 8.67}}]}, "structures": {"about": "Positions in Å of the reacting groups and the atoms that hold them, with the vacuum along +z. The slab is periodic in its plane, so two bonded atoms may be printed a cell apart. The minima and saddles are r²SCAN+rVV10's.", "the path's start": "Si11 8.45 7.74 15.19; Si12 10.85 7.70 15.15; Ge23 7.80 5.80 13.96; Si27 7.84 9.62 13.92; H159 7.91 7.77 16.58; Ge161 9.43 5.05 18.99; Ge162 10.19 2.78 19.03; H163 9.68 2.10 20.30; H164 9.66 2.00 17.82; H165 11.71 2.72 19.01; H166 9.83 5.76 17.70; H167 7.91 5.11 19.11; H168 10.03 5.81 20.16", "saddle 1": "Si11 8.44 7.74 15.19; Si12 10.85 7.70 15.15; Ge23 7.80 5.80 13.96; Si27 7.84 9.62 13.92; H159 7.90 7.77 16.58; Ge161 9.19 5.49 19.08; Ge162 10.13 3.00 19.16; H163 9.64 2.37 20.46; H164 9.61 2.20 17.97; H165 11.66 3.01 19.15; H166 10.09 4.71 18.03; H167 8.10 4.39 19.25; H168 10.06 5.16 20.35", "saddle 2": "Si11 8.49 7.72 15.21; Si12 10.88 7.71 15.14; Ge23 7.79 5.80 13.95; Si27 7.84 9.61 13.93; H159 8.05 8.68 16.65; Ge161 8.06 7.21 17.54; Ge162 10.08 2.38 18.93; H163 9.36 1.65 20.06; H164 9.59 1.83 17.60; H165 11.58 2.16 19.05; H166 9.77 3.87 19.00; H167 6.65 7.62 18.02; H168 9.05 7.94 18.47", "the path's end": "Si11 8.44 7.74 15.18; Si12 10.85 7.70 15.14; Ge23 7.80 5.80 13.95; Si27 7.84 9.62 13.92; H159 7.96 9.01 18.14; Ge161 7.63 7.70 17.41; Ge162 10.13 2.33 18.92; H163 9.45 1.60 20.07; H164 9.59 1.80 17.60; H165 11.63 2.10 18.98; H166 9.83 3.82 19.02; H167 6.12 7.51 17.42; H168 8.27 6.55 18.18"}, "notes_on_the_results": {"doubts": ["Ge161–Ge162 and Ge161–H166 parted between intermediate 1 and intermediate 2, where no saddle was located, so the saddles given are those of other parts of the step."]}, "run_times": ["relaxations with the learned potential PET-MAD and D3(BJ) (160 atoms): 39 s on 8 vCPUs (AMD EPYC).", "search for the step's paths with the learned potential PET-MAD and D3(BJ) (168 atoms): 11,810 s on 16 vCPUs (Intel Xeon).", "r²SCAN+rVV10 relaxation in our DFT code, with the learned potential PET-MAD choosing the steps, 5 runs (160 to 168 atoms): 53 to 136 s each on 16 vCPUs (AMD EPYC, Intel Xeon).", "r²SCAN+rVV10 single point in our DFT code, with a search for lower electronic states, 11 runs (160 to 168 atoms): 113 to 236 s each on 16 vCPUs (AMD EPYC, Intel Xeon).", "r²SCAN+rVV10 relaxation of a molecule in our DFT code, with the learned potential PET-MAD choosing the steps, 2 runs (5 to 8 atoms): 21 to 51 s each on 8 vCPUs (AMD EPYC, Intel Xeon).", "r²SCAN+rVV10 single point of a molecule in our DFT code, with a search for lower electronic states, 2 runs (5 to 8 atoms): 20 to 67 s each on 8 vCPUs (AMD EPYC, Intel Xeon).", "r²SCAN+rVV10 search for saddles and their ends in our DFT code, with the learned potential PET-MAD choosing the steps (168 atoms): 3,375 s on 16 vCPUs (AMD EPYC).", "rev-vdW-DF2 single point of a molecule in our DFT code, with a search for lower electronic states, 2 runs (5 to 8 atoms): 14 to 20 s each on 8 vCPUs (AMD EPYC).", "RPBE single point of a molecule in our DFT code, with a search for lower electronic states, 2 runs (5 to 8 atoms): 6 to 13 s each on 8 vCPUs (AMD EPYC).", "HSE06-D3(BJ) single point of a molecule in our DFT code, with a search for lower electronic states, 2 runs (5 to 8 atoms): 18 to 24 s each on 8 vCPUs (AMD EPYC).", "ωB97M-V single point of a molecule in our DFT code, with a search for lower electronic states, 2 runs (5 to 8 atoms): 39 to 82 s each on 8 vCPUs (AMD EPYC, Intel Xeon).", "rev-vdW-DF2 single point in our DFT code, with a search for lower electronic states (160 atoms): 71 s on 16 vCPUs (AMD EPYC).", "RPBE single point in our DFT code, with a search for lower electronic states (160 atoms): 63 s on 16 vCPUs (AMD EPYC).", "HSE06-D3(BJ) single point in our DFT code, with a search for lower electronic states (160 atoms): 27 s on one H200.", "ωB97M-V single point in our DFT code, with a search for lower electronic states (160 atoms): 88 s on one H200.", "rev-vdW-DF2 single points on 5 structures in our DFT code, with a search for lower electronic states (168 atoms): 652 s on 16 vCPUs (AMD EPYC).", "RPBE single points on 5 structures in our DFT code, with a search for lower electronic states (168 atoms): 533 s on 16 vCPUs (AMD EPYC).", "HSE06-D3(BJ) single points on 5 structures in our DFT code, with a search for lower electronic states (168 atoms): 120 s on one H200.", "ωB97M-V single points on 5 structures in our DFT code, with a search for lower electronic states (168 atoms): 386 s on one H200.", "r²SCAN+rVV10 force constants by finite differences in our DFT code, 6 runs (160 to 168 atoms): 455 to 2,233 s each on 16 vCPUs (AMD EPYC, Intel Xeon).", "r²SCAN+rVV10 force constants by finite differences in our DFT code, 2 runs (5 to 8 atoms): 91 to 106 s each on 8 vCPUs (AMD EPYC).", "single points of a molecule or a capped cluster in HSE06-D3(BJ), ωB97M-V, r²SCAN+rVV10, in a triple-zeta basis, in our DFT code, 8 runs (5 to 22 atoms): 6 to 39 s each on 8 vCPUs (AMD EPYC).", "CCSD(T) of a molecule or a capped cluster in a triple-zeta basis, with MP2 in a quadruple-zeta one, in our DFT code, 3 runs (5 to 14 atoms): 9 to 32 s each on 8 vCPUs (AMD EPYC).", "CCSD(T) of a molecule or a capped cluster in a triple-zeta basis, with MP2 in a quadruple-zeta one, in our DFT code, 5 runs (17 to 22 atoms): 45 to 185 s each on 16 vCPUs (AMD EPYC, Intel Xeon)."]}